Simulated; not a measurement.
{"formula": "CsSbH2Cl8", "space_group": "P-1", "property": "point defect", "of": {"defect": "Ba on Cs's site"}, "method": {"name": "HSE06 supercell at one k-point, with the atoms held where r²SCAN+rVV10 left them after a search in PBEsol, and corrected for its size", "program": "VASP 6.6.1, with our DFT code for the band gap and the permittivities, and pydefect 0.10.1 for the correction"}, "notes": ["Charges from +1 to −1 were calculated, in a supercell of 48 atoms whose images lie 10.8 Å apart. There, at one mean-value k-point, away from Γ, VASP relaxed eleven defect structures with PBEsol, and then, with r²SCAN+rVV10, the best at each charge that the defect held. A relaxation stops, often at its first step in the second functional, once it is predicted to gain under 4 meV more in the first or 8 meV in the second, and that gain is counted. One that runs out of steps may have up to 50 meV left. The size correction (after Kumagai and Oba) uses a static permittivity of 4.1 to 5.5 by axis.", "VASP then ran HSE06 on three of the defect's structures and on the perfect cell, with the atoms held. Those are the states that were stable in r²SCAN or might become so, and the hybrid hasn't tested any other charge. The valence-band top is the perfect cell's highest level, moved by r²SCAN's step from its k-point to the true top, and the gap of 3.4 eV is HSE06's by our DFT code. These values leave out spin–orbit coupling, which hardly changes the ground state's gap.", "Only the nearest neighbours are listed, so longer bonds may be left out.", "The remaining notes are on the crystal's structure and ground state.", "The gap of a halide in r²SCAN+rVV10 is typically 25 to 35% too narrow, by our tests."], "caution": "Some of these results are doubtful; see the notes after them.", "structure": {"cell": {"a": 6.291, "b": 6.366, "c": 8.009, "alpha": 75.46, "beta": 82.4, "gamma": 81.78}, "sites": [["Cs", "1a", 0, 0, 0], ["Sb", "1g", 0, 0.5, 0.5], ["H", "2i", 0.3918, 0.1917, 0.2722], ["Cl", "2i", 0.1089, 0.5453, 0.7629], ["Cl", "2i", 0.2154, 0.1492, 0.5417], ["Cl", "2i", 0.3016, 0.6706, 0.3413], ["Cl", "2i", 0.4527, 0.2182, 0.1073]], "relaxed_in": "r²SCAN+rVV10", "starting_structure": "a calculated one from the Alexandria database"}, "values": {"host_band_gap_eV": 3.4, "stable_charges": [1, 0, -1], "further_charges_may_be_stable": true, "transition_levels": [{"charges": "+1/0", "above_valence_band_eV": 2.62, "below_conduction_band_eV": 0.78}, {"charges": "0/-1", "above_valence_band_eV": 2.97, "below_conduction_band_eV": 0.42}]}, "ground_state": {"method": "r²SCAN+rVV10", "program": "our DFT code", "energy_above_hull_meV_per_atom": 10, "magnetic_order": "none"}, "notes_on_the_results": {"notes": ["As the Fermi level rises through the gap, the defect's charge goes from +1 to 0, then −1. (+1/0) lies 2.62 eV above the valence-band top and 0.78 eV below the conduction-band bottom. (0/−1) lies 2.97 eV above the valence-band top and 0.42 eV below the conduction-band bottom.", "Counting from the valence-band top, the study from r²SCAN+rVV10's energies, in the same gap, has (+1/0) at 1.79 eV. That study's energy at a charge of 0 isn't plain r²SCAN's, whose self-interaction tends to spread a carrier. The trapped electron's energy is taken from its orbital, as calculated in the same structure without that carrier. Not all of that study's levels are settled.", "At a charge of +1, it has 12 Cl at 3.38 to 3.86 Å and 4 H at 3.81 to 4.22 Å, where Cs had 12 Cl at 3.58 to 3.78 Å and 4 H at 3.99 to 4.32 Å. At a charge of 0, with one unpaired electron and 88% of the atoms' spin on one Sb and five Cl, it has 10 Cl at 3.19 to 3.62 Å and 4 H at 3.76 to 4.32 Å, where Cs had 12 Cl at 3.58 to 3.78 Å and 4 H at 3.99 to 4.32 Å (of which 2 Cl are now 3.91 to 4.01 Å away), and lies 0.3 Å off the site. At a charge of −1, it has 9 Cl at 3.07 to 3.67 Å and 3 H at 3.65 to 4.20 Å, where Cs had 12 Cl at 3.58 to 3.78 Å and 4 H at 3.99 to 4.32 Å (of which 1 H is now 4.53 Å away and 3 Cl are now 3.95 to 4.24 Å away), and lies 0.6 Å off the site.", "With self-interaction taken out, the study in r²SCAN traps an electron 1.60 eV from the conduction-band bottom, at a charge of 0. Methods can differ by half an eV or more on such a carrier, even on one structure.", "No starting structure put a second electron into the first one's distortion, so a state with two may lie lower than any here, which would deepen its level or add one.", "In the study in r²SCAN, the last electron at a charge of −1 is bound hardly more deeply, if at all, than one that traps itself in the perfect crystal, which gains 0.70 eV with its self-interaction avoided. So it may belong or pass to the host, and that charge may not be stable. HSE06 often makes so wide a gap too narrow, by a few tenths of an eV or, in the widest, by over 2 eV, so levels may lie further from one edge or both than is given, and one just inside the true gap may be missed."], "on_the_method": {"known_error": "Twenty donors' levels were 0.13 eV from measured ones on average, but the eight deeper than 0.1 eV were 0.3 off and the worst 1.2."}}, "run_times": {"this_property": ["Our DFT code, r²SCAN single point (12 atoms, 45 k-points): 7 s on 4 vCPUs (AMD EPYC).", "Our DFT code, r²SCAN single point (12 atoms, 144 k-points): 7 s on 16 vCPUs (AMD EPYC).", "Our DFT code, r²SCAN single point with band energies, 2 runs (12 atoms, 45 k-points): 6 s (bands at 145 k-points) and 8 s (bands at 67 k-points) on 16 vCPUs.", "Our DFT code, r²SCAN single point with band energies, 2 runs (12 atoms): 24 s (45 k-points, bands at 30 k-points) and 31 s (75 k-points, bands at 4 k-points) on 4 vCPUs (Intel Xeon).", "Our DFT code, HSE06 single point with band energies (12 atoms, 45 k-points, bands at 6 k-points): 2.8 min on 16 vCPUs (Intel Xeon).", "Our DFT code, r²SCAN DFPT Γ-point phonons, permittivity and Born charges with their ground state (12 atoms, 60 k-points, further k-points of its own for the field's response): 40 s on 16 vCPUs (AMD EPYC).", "pydefect, finite-size charge corrections, 16 runs: 2 to 3 s each on 4 vCPUs (AMD EPYC), summing to 45 s.", "Its runs, timed or not, include those on the perfect crystal, and the semilocal search for the defect's structures."]}}